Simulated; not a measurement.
{"formula": "BaS", "space_group": "Fm-3m", "property": "the electronic and static permittivities, Born charges and optical vibrations at Γ", "method": {"name": "the dielectric response, starting from the crystal as relaxed in r²SCANh", "program": "our DFT code", "run_in": "r²SCANh", "as_run": ["Our DFT code calculated the response to a field and the vibrations at Γ by perturbation theory in r²SCANh, for the relaxed crystal."], "by_quantity": ["birefringence: r²SCANh, of the electrons alone, at long wavelengths; in size", "refractive index: r²SCANh, of the electrons alone, at long wavelengths"], "in_general": "Perturbation theory gives the electronic permittivity and, except in most magnets, the Born charges. Where it can't take the ground state's functional, another stands in. Harmonic vibrations give the ions' part. Against measurements, r²SCAN's electronic permittivity was typically 5% off (HSE06's 2%), at worst 31% high or 66% low, and the top frequency 3%. Across 120 crystals, r²SCAN's static permittivity was typically 4% off below 20, and 21% above. Our DFT code gives the electrons' response and force constants. A repeat uses VASP. Our own scripts take slopes where runs give only forces or Berry phases, impose symmetry and sum rules, find the modes, and apply Gonze and Lee's formulas."}, "notes": ["Our DFT code calculated the response to a field and the vibrations at Γ by perturbation theory in r²SCANh, for the relaxed crystal."], "structure": {"cell": {"a": 6.425}, "sites": [["Ba", "4a", 0, 0, 0], ["S", "4b", 0.5, 0.5, 0.5]], "relaxed_in": "r²SCANh", "starting_structure": "a measured one from the Crystallography Open Database"}, "values": {"electronic_permittivity": 4.23, "static_permittivity": 12.7, "refractive_index": 2.057, "birefringence": 0, "lowest_optical_vibration_at_Γ_in_cm⁻¹": 147, "highest_vibration_at_Γ_without_the_longitudinal_shift_in_cm⁻¹": 147, "highest_vibration_at_Γ_with_the_longitudinal_shift_in_cm⁻¹": 255}, "notes_on_the_results": {"notes": ["Electronic permittivity ε∞, with the ions held: 4.23. Well below the gap and above the vibrations, the mean gives a refractive index of 2.057.", "Born charges in e, as means over directions: Ba +2.54, S −2.54.", "Static permittivity, with the ions free and the cell held: 12.7. The ions' part comes from the vibration at 147 cm⁻¹, whose kinetic energy is 81% S and 19% Ba.", "Optical vibrations at Γ, without the longitudinal shift, in cm⁻¹: 147* (×3). Those marked * are infrared-active. With the field that a long polar wave brings, the highest frequency in any direction is 255 cm⁻¹."]}, "run_times": {"this_calculation": ["Our DFT code, r²SCANh DFPT Γ-point phonons with their ground state (2 atoms, 6×6×6 k-mesh): 78 s on 16 vCPUs (Intel Xeon).", "Our DFT code, r²SCANh single point (2 atoms, 4×4×4 k-mesh): 7 s on 16 vCPUs (Intel Xeon).", "Our DFT code, r²SCANh DFPT permittivity and Born charges with their ground state, 2 runs (2 atoms): 12 s (4×4×4 k-mesh) and 44 s (6×6×6 k-mesh) on 16 vCPUs (Intel Xeon).", "Together these used 38 vCPU-minutes."]}}